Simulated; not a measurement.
{"series": "Knocking F, kicked with any ligands of its own, off bare cubic TaN(100), along the normal, after a modification (1 in the cell, or 1.3 per nm²)", "what_changes": "the modifier, and with it the site", "about": "These values are gathered from the members' own records, and the series may have further members that aren't given here. A pair of members is compared in the methods that have both. The methods disagree on it if two put it in opposite orders, each by more than any stated margin, and it's otherwise too close to tell if one is within that margin. Signs are counted likewise. A percentage is null where the mean size is within the margin. Agreement between methods doesn't show that they're right.", "quantities": [{"quantity": "the least kick that takes it off, in eV", "methods_and_checks": ["Molecular dynamics in r²SCAN in VASP, on few k-points, with each threshold found to within 3%. Where surfaces are compared, each has one site, chosen for its few bonds to the host, and beside a foreign atom if any is. It needn't be the easiest site. A group's atoms all get the same velocity, and the threshold for a recoil of just one of them could be quite different. A sample was searched again in other functionals. Three thresholds in r²SCAN were checked against electron-beam damage. A threshold's largest part is the energy to free an atom, which was checked by 24 elements' cohesive energies, without zero-point or spin–orbit terms. In r²SCAN those are a mean of 0.36 eV (6%) off, and the differences between elements 0.51 eV (25%), of which 94% have the right sign. The three thresholds meet the marks that were set beforehand, and those differences miss theirs, of 20%. Neither check has a surface of this sort, so it's unchecked."], "members": [{"member": "N replaced by 3 F: F from atom 65, with 1 bond to Ta", "note": "Its own record lists doubts.", "r²SCAN": 6.1}, {"member": "added F: F from atom 64, with 1 bond to Ta", "note": "Its own record lists doubts.", "r²SCAN": 6.11}]}, {"quantity": "the frozen removal energy, in eV", "methods_and_checks": ["In VASP, on few k-points. The energy to take the kicked atoms far away with every atom frozen, theirs and the slab's, as single points on the r²SCAN structure. The slab and the free atoms are each neutral, and each the lowest that a few starting spins led to. The other methods start from r²SCAN's electronic states, and only rVV10 has long-range dispersion. Nothing relaxes, so it's more than a desorption energy. It can't be measured."], "members": [{"member": "N replaced by 3 F: F from atom 65, with 1 bond to Ta", "note": "Its own record lists doubts.", "r²SCAN": 6.12, "r²SCAN+rVV10": 6.16, "PBEsol": 6.3, "RPBE": 5.75}, {"member": "added F: F from atom 64, with 1 bond to Ta", "note": "Its own record lists doubts.", "r²SCAN": 6.19, "r²SCAN+rVV10": 6.24, "PBEsol": 6.36, "RPBE": 5.82}], "agreement": {"margin": 0.1, "all methods": {"on_each_member's_sign": {"agree": 2, "disagree": 0}, "on_each_pair's_order": {"agree": 0, "disagree": 0, "too_close_to_tell": 1}}, "r²SCAN+rVV10 against r²SCAN": {"on_each_member's_sign": {"agree": 2, "disagree": 0}, "on_each_pair's_order": {"agree": 0, "disagree": 0, "too_close_to_tell": 1}, "mean_difference": 0.045, "mean_absolute_difference_as_percent_of_the_mean_size": 0.7, "mean_absolute_difference_in_changes_between_members_as_percent_of_their_mean_size": null}, "PBEsol against r²SCAN": {"on_each_member's_sign": {"agree": 2, "disagree": 0}, "on_each_pair's_order": {"agree": 0, "disagree": 0, "too_close_to_tell": 1}, "mean_difference": 0.175, "mean_absolute_difference_as_percent_of_the_mean_size": 2.8, "mean_absolute_difference_in_changes_between_members_as_percent_of_their_mean_size": null}, "RPBE against r²SCAN": {"on_each_member's_sign": {"agree": 2, "disagree": 0}, "on_each_pair's_order": {"agree": 0, "disagree": 0, "too_close_to_tell": 1}, "mean_difference": -0.37, "mean_absolute_difference_as_percent_of_the_mean_size": 6.0, "mean_absolute_difference_in_changes_between_members_as_percent_of_their_mean_size": null}}}]}